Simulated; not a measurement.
{"formula": "Mn2CrS6", "space_group": "C2/m", "property": "lattice thermal conductivity", "of": {"temperature_K": 300}, "method": {"name": "harmonic phonons by finite displacements in r²SCAN+rVV10", "program": "Our DFT code for the forces and phonopy 4.13 for the interpolation, with our own scripts for the force constants and sums", "known_error": "In our tests of r²SCAN, 11 of 136 crystals with a measured structure had an imaginary mode, and in 7 crystals whose lowest mode was at 20i to 73i cm⁻¹, VASP's lay within 9 cm⁻¹ of it."}, "notes": ["The electrons are smeared by 0.15 eV, which weakens any anomaly that comes from the Fermi surface.", "The k-points can move a metal's low modes far: in our tests a denser mesh raised one by half in one metal, and made a large imaginary one real in another.", "Wavevectors q are in the reciprocal axes of the conventional cell.", "The remaining notes are on the crystal's structure and ground state.", "Without a U, r²SCAN+rVV10 can turn an insulating sulfide or selenide with moments into a metal, as r²SCAN did GaV₄S₈ in our tests, though most such metals had no gap in HSE06 either.", "r²SCAN+rVV10 can give a metal moments that are too large, or that the real one lacks, and can choose the wrong order."], "caution": "Some of these results are doubtful; see the notes after them.", "structure": {"cell": {"a": 14.836, "b": 3.344, "c": 6.859, "beta": 104.89}, "sites": [["Mn", "4i", 0.3339, 0, 0.6666], ["Cr", "2a", 0, 0, 0], ["S", "4i", 0.1653, 0, 0.096], ["S", "4i", 0.1698, 0, 0.5728], ["S", "4i", 0.4956, 0, 0.7538]], "relaxed_in": "r²SCAN+rVV10", "starting_structure": "a calculated one from the Alexandria database"}, "values": {"conductivity_W_per_m_K": null}, "ground_state": {"method": "r²SCAN+rVV10", "program": "our DFT code", "energy_above_hull_meV_per_atom": 48, "magnetic_order": "ferromagnetic"}, "notes_on_the_results": {"notes": ["No conductivity was calculated, since the Boltzmann equation needs every phonon to be real.", "The imaginary modes weren't calculated again with more k-points, although too few can make one where the bands are steep.", "There are imaginary modes at 2 of the 6 wavevectors that were calculated. The lowest calculated mode is 130i cm⁻¹ at q = (1/2, 1/2, 1/2). It has 63% of its kinetic energy on Cr and 36% on S. Cr moves furthest. So in r²SCAN the crystal would distort at 0 K, but that functional can invent such a mode in a magnetic metal. In our test it gave a stable ferromagnet (hcp Co) a mode of about 250i cm⁻¹ in two codes, where PBEsol has a real one at 266 cm⁻¹."]}, "run_times": {"this_property": ["Our DFT code, r²SCAN+rVV10 single point, 81 runs (spin-polarised): from 22 s (9 atoms, 480 k-points) to 80 s (18 atoms, 240 k-points) on 16 vCPUs, summing to 73 min.", "phonopy, phonon spectrum and thermal properties from given force constants (9 atoms): 2 s on 4 vCPUs (AMD EPYC).", "phonopy, phonon density of states from given force constants (9 atoms): 2 s on 4 vCPUs (AMD EPYC).", "Together these used 20 vCPU-hours."]}}